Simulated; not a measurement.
{"film": "amorphous InGaZnO₄ (cooled at 270 K/ps)", "defect": "one H in an oxygen vacancy", "method": "Plane-wave PAW DFT in VASP 6.6.1, with the potentials In_d, Ga_d_GW, Zn, O and H, at 450 eV, in a periodic amorphous cell of about 72 metal atoms, made self-consistent at the one k-point (¼, ¼, ¼). Each run begins with a rough one in PBEsol, which in a charged cell gives a BRMIX warning, as it starts from neutral atoms. Every run is a single point at a structure that r²SCAN relaxed in our DFT code, in a cell that a learned potential had quenched. A defect's structure is a minimum from a search about one site. It needn't be the lowest there, nor its charge the stable one. The cell has one defect for about 100 O, and a uniform background cancels any charge. Its O are matched to the perfect film's by the least movement, which also names any vacant site, and a distance from the defect is from the nearest of that site and its H. r²SCAN and LAK are meta-GGAs, and HSE06 is a screened hybrid. A hyperfine coupling, as ESR or ENDOR sees it, is between the cell's one unpaired electron and a nucleus, with the atoms at rest, scalar relativity and no spin–orbit coupling. It has an isotropic (Fermi contact) part and a dipolar one, and its principal values include both. The core's polarisation is included for O, and left out for the metals. The nuclear g-factors are 5.586 for ¹H, −0.758 for ¹⁷O, 1.231 for ¹¹⁵In, 1.344 for ⁶⁹Ga and 0.350 for ⁶⁷Zn, from PySCF's table. An atom's spin is that within its own sphere, so the atoms' spins add up to less than one, and H's small sphere holds only about 37% of a neutral H atom's. The spread is the share of the atoms over which the spin lies, by the participation ratio of their spins' sizes. The pattern's standard deviation is that in field of all the ESR lines together, resolved splittings included, from the couplings of all the cell's In, Ga and H, taken as those isotopes, over all directions, at a g of 2 and in a much greater field. It isn't one line's width, and where one nucleus gives most of it, ESR may see separate lines. In, Ga and Zn count as bonded to O within 2.65, 2.35 and 2.5 Å, and to H within 2.45, 2.2 and 2.25, and H to O within 1.3.", "film's_making": "The film is modelled by 8 cubic, periodic and stoichiometric cells of 168 atoms, with no surface and no hydrogen of their own. A learned potential cooled each from a melt, at 270 K/ps from 1,900 to 700 K, at no pressure. r²SCAN relaxed the cells to zero pressure, though a cube keeps a shear stress of about 1 GPa, and aged them: it put a vacancy (neutral, and +2) or a proton at each O, or a hydride beside each metal atom, relaxed, undid that and relaxed again, and kept any form that was over 0.04 eV lower with no O–O or metal–metal bond. A wider search can still find lower ones. A sputtered or ALD film isn't made so, and its structure may differ.", "known_errors": "Such a form is almost never the stable one, and many sites have none. Of about 2,100, 99% lay over the mean of the two neighbouring charges in HSE06, and a neutral H atom by 1.7 to 3.2 eV. In eight small radicals in r²SCAN, each element's largest principal values were on average within 3% of those of PySCF with all electrons. In another, whose spin lies in a p orbital of O, r²SCAN's isotropic part there was 50% too large, and HSE06's 4%. At a Zn with spin in its d shell, the core's term that is left out can exceed the isotropic coupling. In six defects' cells in r²SCAN, four k-points moved the largest isotropic coupling by at most 3%, though in three the gap closed, so a larger cell, which wasn't tried, might not hold the electron so. LAK's and HSE06's values are at r²SCAN's structure, and would differ at their own. No second code has repeated a film.", "lab_check": "Against the largest principal values at ten nuclei, of interstitial Zn in ZnSe, H in CaF₂, muonium in MgO and the radicals ZnH, GaO and InO, HSE06's median miss was 5%, with eight within 30%, which passes our bars of 15% and three quarters. r²SCAN's was 5%, and LAK's 6%. But the only Ga and In among them, in GaO and InO, were 46 and 68% too small in HSE06, 30 and 44% in r²SCAN, and 10 and 12% in LAK. We found no measured coupling of a vacancy, or in a film.", "series": "Hyperfine couplings: single H atoms in oxygen vacancies in amorphous InGaZnO₄ (cooled at 270 K/ps)", "cell": {"name": "cell 3, site 101", "atoms_with_no_defect": "In24 Ga24 Zn24 O96", "side_Å": 13.01, "film's_density_g/cm³": 5.75}, "charge": "0", "hydrogen_is": "H on metal", "metals_about_the_vacant_site_in_the_perfect_film": "In2Ga", "atoms_within_4_Å_of_the_defect_or_described_below,_by_their_numbers_in_this_cell,_xyz_in_Å": "the vacant site: 0.32 -0.38 0.04; H 167: 0.00 0.00 0.00; Ga 46: -1.02 -0.81 0.96; In 19: 1.31 1.57 -0.62; O 98: -0.95 -2.62 1.04; O 106: 0.91 2.30 1.27; O 160: -1.17 0.16 2.55; O 124: -2.74 -0.94 0.25; O 112: 1.95 -2.05 -1.81; O 80: 2.69 0.45 -1.69; O 113: 1.94 -1.30 2.53; Ga 35: -0.31 1.87 2.61; In 9: 1.17 -0.53 -3.11; O 116: 0.39 2.54 -2.19; Zn 48: 3.68 -1.28 -1.31; In 0: -0.81 4.25 -1.92; In 16: -1.27 -0.53 -5.77; O 146: 0.32 -1.68 -4.92", "electrons": "one more than O²⁻, OH⁻, H⁻ and H₂ need", "spin's_spread": {"r²SCAN": 0.024, "LAK": 0.024, "HSE06": 0.02}, "atom_with_the_most_spin_in_its_sphere": {"r²SCAN": "In 9", "LAK": "In 9", "HSE06": "In 9"}, "nuclei,_which_are_any_H_and_the_atoms_with_the_most_spin_or_contact_density": [{"nucleus": "¹H of atom 167", "neighbours_(and_how_many_O_each_metal_has)": "Ga at 1.62 Å (3 O), In at 2.14 Å (4 O); nearest O at 2.78 and 2.81 Å", "spin_in_s,_p_and_d": {"r²SCAN": "0.004 0.000 0.000", "LAK": "0.004 0.000 0.000", "HSE06": "0.003 0.000 0.000"}, "isotropic_coupling_MHz": {"r²SCAN": 14.6, "LAK": 16.9, "HSE06": 11.0}, "principal_values_MHz": {"r²SCAN": [12.2, 12.4, 19.2], "LAK": [14.5, 14.7, 21.5], "HSE06": [8.4, 8.7, 16.0]}}, {"nucleus": "¹¹⁵In of atom 9", "neighbours": "O at 2.15, 2.26, 2.30 and 2.31 Å; nearest metal Zn at 3.13 Å", "from_the_defect_Å": 3.27, "in_the_perfect_film": "O at 2.04, 2.08, 2.18, 2.19 and 2.24 Å; nearest metal Ga at 2.88 Å", "moved_from_there_Å": 4.07, "spin_in_s,_p_and_d": {"r²SCAN": "0.222 0.084 -0.002", "LAK": "0.233 0.085 -0.006", "HSE06": "0.259 0.080 0.002"}, "isotropic_coupling_MHz": {"r²SCAN": 7105, "LAK": 7379, "HSE06": 7475}, "principal_values_MHz": {"r²SCAN": [7019, 7027, 7270], "LAK": [7286, 7297, 7555], "HSE06": [7385, 7395, 7647]}}, {"nucleus": "¹⁷O of atom 146", "neighbours_(and_how_many_O_each_metal_has)": "Zn at 1.96 Å (4 O), Zn at 2.04 Å (4 O), In at 2.14 Å (5 O), In at 2.31 Å (4 O)", "from_the_defect_Å": 5.13, "in_the_perfect_film": "Zn at 1.87 Å (4 O), Zn at 1.94 Å (4 O), In at 2.03 Å (5 O)", "moved_from_there_Å": 0.54, "spin_in_s,_p_and_d": {"r²SCAN": "0.009 0.067 0.000", "LAK": "0.009 0.071 0.000", "HSE06": "0.010 0.066 0.000"}, "isotropic_coupling_MHz": {"r²SCAN": -83, "LAK": -84, "HSE06": -85}, "principal_values_MHz": {"r²SCAN": [-70, -70, -109], "LAK": [-71, -72, -109], "HSE06": [-72, -72, -111]}}, {"nucleus": "¹⁷O of atom 80", "neighbours_(and_how_many_O_each_metal_has)": "Zn at 2.00 Å (5 O), Zn at 2.03 Å (4 O), In at 2.07 Å (4 O), In at 2.30 Å (4 O)", "from_the_defect_Å": 3.05, "in_the_perfect_film": "Zn at 1.91 Å (4 O), Zn at 1.92 Å (5 O), In at 2.03 Å (5 O)", "moved_from_there_Å": 0.42, "spin_in_s,_p_and_d": {"r²SCAN": "0.006 0.066 0.000", "LAK": "0.006 0.067 0.000", "HSE06": "0.007 0.066 0.000"}, "isotropic_coupling_MHz": {"r²SCAN": -57.5, "LAK": -58.8, "HSE06": -60.5}, "principal_values_MHz": {"r²SCAN": [-44.5, -44.6, -83.4], "LAK": [-46.3, -46.9, -83.1], "HSE06": [-47.1, -47.2, -87.2]}}, {"nucleus": "⁶⁹Ga of atom 46", "neighbours": "O at 1.81, 1.87 and 1.88 Å; H at 1.62 Å; nearest metal Zn at 2.83 Å", "from_the_defect_Å": 1.62, "in_the_perfect_film": "O at 1.81, 1.82, 1.84 and 1.94 Å; nearest metal Zn at 2.82 Å", "moved_from_there_Å": 0.16, "spin_in_s,_p_and_d": {"r²SCAN": "0.003 0.004 0.001", "LAK": "0.003 0.005 0.001", "HSE06": "0.003 0.004 0.001"}, "isotropic_coupling_MHz": {"r²SCAN": 56.9, "LAK": 57.0, "HSE06": 55.7}, "principal_values_MHz": {"r²SCAN": [53.8, 54.2, 62.9], "LAK": [53.7, 54.0, 63.2], "HSE06": [52.8, 53.1, 61.2]}}, {"nucleus": "¹¹⁵In of atom 0", "neighbours": "O at 2.11, 2.13, 2.16, 2.17, 2.30 and 2.35 Å; nearest metal Zn at 3.06 Å", "from_the_defect_Å": 4.73, "in_the_perfect_film": "O at 2.10, 2.15, 2.19, 2.20, 2.29 and 2.30 Å; nearest metal Zn at 3.05 Å", "moved_from_there_Å": 0.07, "spin_in_s,_p_and_d": {"r²SCAN": "0.002 0.001 0.001", "LAK": "0.002 0.002 0.001", "HSE06": "0.002 0.001 0.000"}, "isotropic_coupling_MHz": {"r²SCAN": 71.4, "LAK": 62.3, "HSE06": 60.9}, "principal_values_MHz": {"r²SCAN": [69.3, 69.5, 75.4], "LAK": [60.1, 60.2, 66.8], "HSE06": [58.8, 59.0, 64.7]}}, {"nucleus": "¹¹⁵In of atom 16", "neighbours": "O at 2.08, 2.11, 2.14, 2.15 and 2.17 Å; nearest metal Zn at 2.84 Å", "from_the_defect_Å": 5.93, "in_the_perfect_film": "O at 2.03, 2.07, 2.10, 2.19 and 2.20 Å; nearest metal Zn at 2.80 Å", "moved_from_there_Å": 0.16, "spin_in_s,_p_and_d": {"r²SCAN": "0.002 -0.001 0.000", "LAK": "0.001 -0.002 0.000", "HSE06": "0.002 -0.001 0.000"}, "isotropic_coupling_MHz": {"r²SCAN": 48.1, "LAK": 29.4, "HSE06": 45.9}, "principal_values_MHz": {"r²SCAN": [47.3, 48.0, 49.0], "LAK": [28.2, 29.5, 30.4], "HSE06": [45.4, 45.7, 46.7]}}], "ESR_pattern's_standard_deviation_mT": {"whole": {"r²SCAN": 729.2, "LAK": 757.4, "HSE06": 767.2}, "without_the_nucleus_that_adds_most": {"r²SCAN": 10.7, "LAK": 8.7, "HSE06": 9.3}}, "run_times": ["r²SCAN single point with spin, and hyperfine couplings, in VASP (168 atoms): 2,148 s on 16 vCPUs (AMD EPYC).", "LAK single point with spin, and hyperfine couplings, in VASP (168 atoms): 1,653 s on 16 vCPUs (Intel Xeon).", "HSE06 single point with spin, and hyperfine couplings, in VASP (168 atoms): 3,483 s on 32 vCPUs (Intel Xeon)."]}